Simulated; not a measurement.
{"fragment": "Mo(NH2)Cl4", "formula": "MoH2NCl4", "face": "β-Mo₂N(001)", "about": "Part of a network of reactions for the thermal atomic layer deposition of Mo2N on itself. The slab was cut from the crystal at rev-vdW-DF2's lattice (a = 4.244, c = 7.987 Å), and is 10.3 Å thick, with its lowest 67% of atoms held and Mo and N outermost. In rev-vdW-DF2 it had the lowest surface energy of 12 endings with the film's own formula, of 8 low-index faces that aren't polar, each in its smallest cell. In rev-vdW-DF2's tests of this slab with Cl, CO and an adatom, a finer k-mesh than the energies' moved an energy of adsorption by up to 0.03 eV (1.3%), a wider cell (where the site was the same) by 0.01 eV (0.4%), and more held layers by 0.01 eV (0.6%), where the percentages are of those energies' mean size. In rev-vdW-DF2 3.5% of the bulk crystal's phonon modes are imaginary, down to 125i cm⁻¹, so it may distort, though this slab didn't. By that functional's static energies this ending would take up more N wherever the film is stable, so a lone fragment here binds to a face that would probably be partly covered. Vibrations are taken on a rigid slab, so by the reduced mass the stretch of a bond to one of its N, other than H's, can be a quarter or more too low. The film is taken to be this form of the crystal, though it may grow in another, or be amorphous.", "method": "Plane-wave PAW DFT. rev-vdW-DF2 made the structures and vibrations, from starts that learned potentials proposed, and r²SCAN+rVV10, optB88-vdW and RPBE are single points on those structures. optB88-vdW is close kin to rev-vdW-DF2, so their agreement shows little, and RPBE has no dispersion, so it binds large fragments too weakly. A star marks what is adsorbed. Each fragment is alone in its cell on a clean face, where a film that grows is crowded and rough. Energies are electronic, with no zero-point energy unless they say so. The slab is Mo72N36, with its lowest 72 atoms held, in a cell of 1.08 nm² by 27.5 Å, with a dipole correction. Its k-mesh is 2×2 shifted for structures and 3×3 shifted for energies, which are extrapolated from a Gaussian smearing of 0.2 eV. Each energy had a search for lower electronic states. rev-vdW-DF2's also tested for a magnet, and the other methods have spin only where it found one. Free molecules and solids were relaxed in rev-vdW-DF2 too, in cells and meshes of their own, and each method has one cutoff for them and the slab. Atoms count as bonded within 1.22 times the sum of their covalent radii plus 0.1 Å, and hollows of different stacking aren't told apart. Wavenumbers are with the slab held still, so by the reduced mass the stretch of a bond to one of its atoms is too low, by up to about half where that atom is much the lighter.", "search": "The learned potential PET-MAD relaxed 112 starts, which were made by docking it at random sites. It then tried 96 changes to the lowest. Another learned potential relaxed 144 more starts. DFT relaxed 2 of the proposed structures.", "known_errors": ["Against 9 binding energies of H, O and small molecules on Ru, Rh and Ir, derived from measurements, the mean absolute error was 0.33 eV (29% of the mean size) in rev-vdW-DF2, 0.49 (43%) in r²SCAN+rVV10, 0.33 (29%) in optB88-vdW and 0.29 (25%) in RPBE. In rev-vdW-DF2, all of them were too strong. RPBE's error is mostly that of NH₃ and two alkanes, which it binds too weakly or not at all. In rev-vdW-DF2, 7 differences between them of over 0.2 eV (0.61 on average) were 25% off, and 100% had the right sign. So rev-vdW-DF2 missed our pass mark (0.2 eV and 25%, with differences under 50% off and 85% right in sign). Trends between faces are barely tested. No measured case had a halogen, a precursor or a large ligand, or was on Mo or a compound.", "In all 26 whole reactions that were checked against tabulated enthalpies (of metal halides, carbonyls and RuO₄), all four methods put the way from the gaseous precursor to the film too far uphill, by a mean 1.6 to 1.9 eV a molecule (47% to 57% of the mean size). Their spread doesn't show this error, and how it's shared among the steps is unknown.", "A random 75 early fragments were searched again, about three times as hard and from another seed. In rev-vdW-DF2 that found a state over 0.1 eV lower (3% of a mean formation energy) in 6 of them, by at most 0.8 eV. The larger ones among them had had about 50 to 65 starts on PET-MAD, where later ones have 112."], "first_starts_that_became_something_else_on_PET-MAD": {"Mo(NH2)Cl3* + Cl*": 56, "Mo(NH2)Cl2* + 2 Cl*": 3, "Mo(NH2)Cl* + 3 Cl*": 1}, "formation_energy_eV": {"reaction": "Mo(solid) + 4 HCl(g) + NH3(g) → Mo(NH2)Cl4* + 2.5 H2(g)", "rev-vdW-DF2": -7.21, "r²SCAN+rVV10": -8.07, "optB88-vdW": -7.54, "RPBE": -4.96, "range": "3.11 eV, 45% of their mean size (0.86 eV without RPBE)", "signs": "agree"}, "in_rev-vdW-DF2": {"bonded": "Mo to 4 Mo; Cl to 1 Mo (×3); N to 1 Mo", "bonds_to_the_slab_Å": {"Mo1–Mo(s)": [2.91, 2.91, 2.96, 2.98], "Cl2–Mo(s)": [2.44], "Cl3–Mo(s)": [2.43], "Cl5–Mo(s)": [2.42], "N6–Mo(s)": [2.12]}, "own_bonds_Å": {"Mo1–Cl2": 2.48, "Mo1–Cl3": 2.45, "Mo1–Cl4": 2.4, "Mo1–Cl5": 2.45, "Mo1–N6": 2.1, "N6–H7": 1.03, "N6–H8": 1.03}, "bader_charge_e": -1.27, "bader_charges_e": {"Mo1": 1.29, "Cl2": -0.55, "Cl3": -0.54, "Cl4": -0.54, "Cl5": -0.54, "N6": -1.14, "H7": 0.37, "H8": 0.37}, "work_function_eV": {"clean": 4.15, "with_it": 5.3}, "d_band_centre_of_the_bonded_atoms_when_clean_eV": -0.3, "moment_of_the_cell_μB": 0.92, "largest_move_of_a_slab_atom_Å": 0.13, "wavenumbers_cm-1": "63 67 99 112 131 147 149 154 210 218 224 248 276 284 298 323 447 520 626 763 808 1496 3330 3405", "structure_Å": "Mo1 0.00 0.00 1.86; Cl2 1.75 1.73 2.15; Cl3 -1.73 1.70 2.19; Cl4 -0.10 -0.10 4.25; Cl5 1.69 -1.74 2.19; N6 -1.49 -1.48 1.89; H7 -2.35 -1.16 2.35; H8 -1.18 -2.34 2.35; Mo(s) 1.48 1.47 -0.26; Mo(s) -1.48 -1.47 -0.23; Mo(s) 1.43 -1.47 -0.21; Mo(s) -1.46 1.44 -0.21"}, "doubts": ["Some of these results are doubtful; see the notes after them."], "notes_on_the_results": {"doubts": ["It has a moment in r²SCAN+rVV10 that differs from rev-vdW-DF2's by over 2 μB, so that energy may include the slab's own magnetism."]}, "run_times": ["a search for a fragment's poses with the learned potential PET-MAD (116 atoms): 889 s on 16 vCPUs (AMD EPYC).", "relaxations with a learned potential, and not DFT (116 atoms): 25 s on one shared H100.", "rev-vdW-DF2 relaxation of a slab, 3 runs (108 to 116 atoms): 56 to 981 s each on 16 vCPUs (AMD EPYC, Intel Xeon).", "rev-vdW-DF2 single point on a slab, with a search for lower electronic states, 2 runs (108 atoms): 31 to 1,487 s each on 16 vCPUs (AMD EPYC, Intel Xeon).", "r²SCAN+rVV10 single point on a slab, with a search for lower electronic states (108 atoms): 227 s on 16 vCPUs (AMD EPYC).", "optB88-vdW single point on a slab, with a search for lower electronic states (108 atoms): 95 s on 16 vCPUs (Intel Xeon).", "RPBE single point on a slab, with a search for lower electronic states (108 atoms): 122 s on 16 vCPUs (Intel Xeon).", "rev-vdW-DF2 single point on a slab, with a search for lower electronic states (116 atoms): 398 s on 32 vCPUs (Intel Xeon).", "rev-vdW-DF2 force constants of an adsorbate by finite differences in the DFT code, 2 runs (116 atoms): 966 to 1,094 s each on 16 vCPUs (AMD EPYC).", "r²SCAN+rVV10 single point on a slab, with a search for lower electronic states (116 atoms): 1,049 s on 32 vCPUs (AMD EPYC).", "optB88-vdW single point on a slab, with a search for lower electronic states (116 atoms): 229 s on 32 vCPUs (AMD EPYC).", "RPBE single point on a slab, with a search for lower electronic states (116 atoms): 699 s on 32 vCPUs (Intel Xeon)."]}